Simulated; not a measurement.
{"formula": "PuPS4", "space_group": "P-1", "property": "one free layer's structure and bands, and the energy to peel it off the crystal", "method": {"name": "r²SCAN+rVV10, with HSE06 for the gap that is marked so", "program": "dft", "known_error": "Layers with moments or a Hubbard U are all but untested against measurement, and in our tests of r²SCAN+rVV10 on others its exfoliation energies lay within the wide scatter of measurements for three crystals and 35% under the one measurement for a fourth, the gaps of 11 monolayers were on average a fifth narrower than tunnelling spectra give on a substrate (which itself narrows them), and the ionisation energies of three dichalcogenides were within 0.15 eV of the usual values on a substrate, so that with the narrow gaps their affinities came out 0.4 to 0.6 eV too large, while wide-gap BN's ionisation energy was 1.5 eV too small. Those tests were all without HSE06."}, "notes": ["The f electrons may fill other orbitals in each run in HSE06 or with spin–orbit coupling, which isn't checked, so those gaps are less sure.", "The layer's other figures leave out spin–orbit coupling.", "The free layer keeps the order of spins that it has within the crystal, and no other was tried.", "The shortest contact between the crystal's layers is S–S.", "The layer was relaxed with about 14 Å of vacuum between its images, keeping its symmetry, and wasn't tested for distortions or unstable vibrations. Its cell is converged to about 0.3% by its stress, with any steps made between relaxations in fixed cells.", "The space group and the ground state are the bulk crystal's, as are the sizes of the errors in the later notes, though their warnings about the method hold for the layer too.", "The remaining notes are on the crystal's structure and ground state.", "A partly filled 5f shell has several states in r²SCAN, and a calculation can end in one that is up to 0.1 eV per atom above the lowest, with another gap and another ranking of the magnetic orders.", "r²SCAN puts the filled 5f levels of plutonium too high and the empty ones too low, so the real gap may be much wider than r²SCAN's.", "With spin–orbit coupling a gap in r²SCAN+rVV10 is usually too narrow, so it needn't be nearer the real one than the gap without.", "r²SCAN+rVV10 can choose the wrong magnetic order, or give one to a crystal that really has none."], "caution": "Some of these results are doubtful; see the notes after them.", "structure": {"free_layer": {"layer_group_in_its_standard_setting": "p-1", "cell": {"a": 6.488, "b": 6.457, "gamma": 94.82}, "columns": ["element", "x", "y", "height_Å", "moment_within_its_sphere_μB"], "atoms": [["Pu", 0.7795, 0.2176, -0.424, 4.74], ["Pu", 0.2205, 0.7824, 0.424, 4.74], ["P", 0.7459, 0.7169, -1.504, 0.01], ["P", 0.2541, 0.2831, 1.504, 0.01], ["S", 0.7261, 0.464, -2.666, -0.02], ["S", 0.0012, 0.9189, -1.867, -0.03], ["S", 0.5051, 0.9005, -1.728, -0.02], ["S", 0.2356, 0.3651, -0.502, -0.02], ["S", 0.7644, 0.6349, 0.502, -0.02], ["S", 0.4949, 0.0995, 1.728, -0.02], ["S", 0.9988, 0.0811, 1.867, -0.03], ["S", 0.2739, 0.536, 2.666, -0.02]], "relaxed_in": "r²SCAN+rVV10"}, "bulk_crystal": {"cell": {"a": 6.542, "b": 6.509, "c": 6.857, "alpha": 86.42, "beta": 86.75, "gamma": 84.39}, "sites": [["Pu", "2i", 0.2169, 0.214, 0.0672], ["P", "2i", 0.2951, 0.7576, 0.7876], ["S", "2i", 0.0973, 0.0182, 0.7359], ["S", "2i", 0.1146, 0.5223, 0.7543], ["S", "2i", 0.3669, 0.7595, 0.079], ["S", "2i", 0.4489, 0.2578, 0.3871]], "relaxed_in": "r²SCAN+rVV10", "starting_structure": "a calculated one from the Alexandria database"}}, "values": {"exfoliation_energy_meV_per_Å2": 14.7, "exfoliation_energy_meV_per_atom": 52, "layer_band_gap_eV": 0.74, "layer_gap_is_direct": true, "layer_valence_top_at": "Γ", "layer_conduction_bottom_at": "Γ", "layer_band_gap_hse06_eV": 2.81, "layer_band_gap_with_spin_orbit_eV": 0.62, "layer_ionisation_energy_eV": 5.85, "layer_electron_affinity_eV": 5.1, "layer_magnetic_order": "ferromagnetic", "layer_net_moment_μB_per_formula_unit": 5.0, "layer_thickness_between_outermost_nuclei_Å": 5.33, "layer_strain_when_freed_percent": {"least": -1.6, "greatest": 0.1}, "layer_spacing_in_the_crystal_Å": 6.84, "shortest_contact_between_layers_Å": 3.57}, "ground_state": {"method": "r²SCAN+rVV10", "program": "dft", "energy_above_hull_meV_per_atom": 5, "magnetic_order": "ferromagnetic", "kind_of_order_is_decided_in_this_method": false}, "notes_on_the_results": {"notes": ["Where the edges lie is less sure than the gap, since other valleys may come close.", "In HSE06, by the DFT code, at the same positions and without spin–orbit coupling, the layer's gap is 2.81 eV. The crystal's gap in HSE06 is 2.71 eV.", "In the DFT code's r²SCAN+rVV10, the layer's gap is 0.62 eV with spin–orbit coupling and 0.74 eV without. The gaps alone don't show whether it has inverted the bands. The run with the coupling was started with the spins along the layer's normal.", "The layer keeps about the crystal's gap, which suggests that its f electrons fill the same orbitals. If they don't, the exfoliation energy may be far off.", "The remaining notes are on the crystal's structure and ground state.", "The crystal lies 5 meV per atom above another structure of this formula, one built by analogy with a form of LuPS₄, in space group P2_1/c.", "The ground state's moments on plutonium are the spins alone, without the orbital moments that spin–orbit coupling brings. The real moments on plutonium, and their order, may be quite different, or they may vanish.", "The magnetic order is undecided, since the lowest states are too close to rank with confidence."]}, "run_times": {"this_property": ["r²SCAN+rVV10 single point, 9 runs (12 atoms, spin-polarised): from 57 s to 86 s (both of those: 150 k-points) on 16 vCPUs (AMD EPYC), summing to 9.9 min.", "r²SCAN+rVV10 relaxation in a fixed cell, 5 runs (12 atoms, 25 k-points, spin-polarised, cell with vacuum): from 2.5 min (6 steps) to 3.3 min (7 steps) on 16 vCPUs (AMD EPYC), summing to 15 min.", "r²SCAN+rVV10 single point with band energies, 5 runs (12 atoms, spin-polarised, cell with vacuum): from 64 s (25 k-points, bands at 30 k-points) to 96 s (25 k-points, bands at 77 k-points) on 16 vCPUs (AMD EPYC), summing to 6.5 min.", "HSE06 single point with band energies, 2 runs (12 atoms, 12 k-points, bands at 2 k-points, spin-polarised, cell with vacuum): 6.3 to 12 min each on 32 vCPUs (AMD EPYC).", "HSE06 single point with band energies, 2 runs (12 atoms, 36 k-points, bands at 5 k-points, spin-polarised): 8.2 to 10 min each on 16 vCPUs (AMD EPYC).", "PBEsol+U single point, 4 runs (12 atoms, spin-polarised): from 8 s (12 k-points) to 63 s (9 k-points, cell with vacuum) on 4 vCPUs (AMD EPYC), summing to 1.8 min.", "PBEsol+U search for the lowest filling of the orbitals, 2 runs (12 atoms, spin-polarised, light settings): 40 s (12 k-points) and 1.9 min (9 k-points, cell with vacuum) on 4 vCPUs (AMD EPYC).", "r²SCAN+rVV10+SOC single point with band energies, 2 runs (12 atoms, 16 k-points, cell with vacuum): 3.8 min (bands at 18 k-points) and 6.7 min (with a search for the band edges over many further k-points) on 16 vCPUs (AMD EPYC).", "Together these used 26 vCPU-hours."]}}